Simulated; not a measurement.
{"formula": "Li2HgGeSe4", "space_group": "I-42m", "property": "effective masses", "method": {"name": "r²SCAN+rVV10 without spin–orbit coupling or phonons, as the bare bands' conductivity masses, averaged over each edge's carriers at 300 K", "program": "The DFT code and BoltzTraP2 26.3.1", "known_error": "In our tests against HSE06 with spin–orbit coupling, r²SCAN's mean masses were 8% off for the electrons of 12 semiconductors and 13% off for the holes of nine, which were mostly too light."}, "notes": ["A carrier's mass is the harmonic mean over directions.", "The distance to the next band is the least at one k-point, among the states within 0.1 eV of the edge.", "Spin–orbit coupling on its heavy atoms can change the masses markedly.", "Spin–orbit coupling splits a degenerate valence top, and can make the holes' density-of-states mass lighter.", "The remaining notes are on the crystal's structure and ground state.", "The gap in r²SCAN+rVV10 is typically 20 to 30% too narrow, by our tests.", "With spin–orbit coupling a gap in r²SCAN+rVV10 is usually too narrow, so it needn't be nearer the real one than the gap without."], "structure": {"cell": {"a": 5.803, "c": 11.484}, "sites": [["Li", "4d", 0, 0.5, 0.25], ["Hg", "2a", 0, 0, 0], ["Ge", "2b", 0, 0, 0.5], ["Se", "8i", 0.2258, 0.2258, 0.3725]], "relaxed_in": "r²SCAN+rVV10", "starting_structure": "a calculated one, made by putting other elements into a structure from the Materials Project or the Crystallography Open Database and relaxing it with the learned potential PET-OMat"}, "values": {"electron_mass_mₑ": 0.17, "electron_masses_by_direction_mₑ": {"in the ab plane": 0.16, "along c": 0.23}, "electron_density_of_states_mass_mₑ": 0.17, "effective_density_of_conduction_states_at_300_K_per_cm3": 1.7e+18, "conduction_bottom_at": "Γ", "distance_to_the_next_conduction_band_eV": 1.83, "hole_mass_mₑ": 0.97, "hole_masses_by_direction_mₑ": {"in the ab plane": 0.93, "along c": 1.0}, "hole_density_of_states_mass_mₑ": 2.5, "effective_density_of_valence_states_at_300_K_per_cm3": 1e+20, "valence_top_at": "Γ", "distance_to_the_next_valence_band_eV": 0.0}, "ground_state": {"method": "r²SCAN+rVV10", "program": "dft", "energy_above_hull_meV_per_atom": 0, "magnetic_order": "none"}, "notes_on_the_results": {"notes": ["Two bands meet at the valence top, to within 5 meV."]}, "run_times": {"this_property": ["r²SCAN+rVV10 single point with band energies (8 atoms, 75 k-points, bands at 30 k-points): 19 s on 4 vCPUs (Intel Xeon).", "r²SCAN+rVV10 single point with band energies, 5 runs (8 atoms, 75 k-points): from 11 s to 25 s (both of those: bands at 320 k-points) on 16 vCPUs (AMD EPYC), summing to 82 s.", "BoltzTraP2, band interpolation and Boltzmann transport (8 atoms, 4 bands, 688 irreducible k-points): 20 s on 4 vCPUs (AMD EPYC).", "Together these used 24 vCPU-minutes."]}}